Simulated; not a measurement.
{"formula": "Li4PbMnO6", "space_group": "C2", "property": "effective masses", "method": {"name": "r²SCAN+U without spin–orbit coupling or phonons, as the bare bands' conductivity masses, averaged over each edge's carriers at 300 K", "program": "The DFT code and BoltzTraP2 26.3.1"}, "notes": ["A carrier's mass is the harmonic mean over directions.", "The distance to the next band is the least at one k-point, among the states within 0.1 eV of the edge.", "The masses are averaged over magnetic domains.", "Spin–orbit coupling on its heavy atoms can change the masses markedly.", "The moments are held in their order, which a real crystal may have lost at 300 K. Another order, even of nearly the same energy, can halve or double a heavy mass.", "These masses can depend strongly on the U, and with the same U two codes differed by a quarter in one of our tests. Real carriers in such a crystal may hop as small polarons, which are left out.", "The remaining notes are on the crystal's structure and ground state.", "In our tests on oxides, the gap in r²SCAN with a U missed measured ones by 0.5 eV on average, and was about as often too wide as too narrow.", "r²SCAN+U can choose the wrong magnetic order, or give one to a crystal that really has none."], "caution": "Some of these results are doubtful; see the notes after them.", "values": {"electron_mass_mₑ": 3.9, "electron_masses_by_direction_mₑ": {"along b": 2.7, "at 17° from the normal to the ab plane": 3.1, "at 17° from a": 13}, "electron_density_of_states_mass_mₑ": 4.6, "effective_density_of_conduction_states_at_300_K_per_cm3": 2.5e+20, "distance_to_the_next_conduction_band_of_its_spin_eV": 0.06, "hole_mass_mₑ": 2.7, "hole_masses_by_direction_mₑ": {"at 2° from c": 1.9, "along b": 2.6, "at 2° from the normal to the bc plane": 4.7}, "hole_density_of_states_mass_mₑ": 4.2, "effective_density_of_valence_states_at_300_K_per_cm3": 2.2e+20, "distance_to_the_next_valence_band_of_its_spin_eV": 0.05}, "structure": {"cell": {"a": 5.204, "b": 9.197, "c": 5.115, "beta": 108.22}, "sites": [["Li", "2a", 0, 0, 0], ["Li", "2a", 0, 0.2888, 0], ["Li", "2a", 0, 0.671, 0], ["Li", "2b", 0, 0.8184, 0.5], ["Pb", "2b", 0, 0.4842, 0.5], ["Mn", "2b", 0, 0.1534, 0.5], ["O", "4c", 0.221, 0.0078, 0.733], ["O", "4c", 0.23, 0.1525, 0.2713], ["O", "4c", 0.2204, 0.3026, 0.7341]], "relaxed_in": "r²SCAN+U (U = 1.7 eV on Mn)", "starting_structure": "a calculated one from the Open Quantum Materials Database"}, "ground_state": {"method": "r²SCAN+U", "program": "dft", "energy_above_hull_meV_per_atom": 31, "magnetic_order": "antiferromagnetic"}, "notes_on_the_results": {"notes": ["The magnetic cell is twice as large as the crystal's primitive cell. That folds the bands, so the next band can be the same one, brought from another wavevector."], "on_the_method": {"known_error": "We have no test on magnets or on bands as narrow as its electrons', whose masses depend strongly on the functional and the U, and whose real carriers often hop as small polarons."}}, "run_times": {"this_property": ["r²SCAN+U single point with band energies, 6 runs (24 atoms, 168 k-points, spin-polarised): from 31 s (bands at 132 k-points) to 3.1 min (bands at 320 k-points) on 16 vCPUs, summing to 8.7 min.", "BoltzTraP2, band interpolation and Boltzmann transport (24 atoms, 20 bands, 626 irreducible k-points): 16 s on 4 vCPUs (AMD EPYC).", "Together these used 2.3 vCPU-hours."]}}